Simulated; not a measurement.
{"formula": "La2Pt4Zn3Al", "space_group": "P-4m2", "property": "optical response and colour of a metal", "method": {"name": "r²SCAN", "program": "dft", "known_error": "In our tests on 21 metals, its reflectance near 633 nm missed the measured one by 4 percentage points in the median, but by 19 to 28 in copper, TiN and AuAl₂, and in an earlier test by 38 in VN."}, "notes": ["The spectrum is that of independent particles, without local fields or spin–orbit coupling. The free electrons' damping isn't calculated, but taken as 0.1 eV. The transitions between bands are smeared by 0.1 eV, and their lifetimes, which would smooth peaks and dips, are left out.", "A reflectance is a flat surface's at normal incidence, and the colour is that of its mirror reflection in daylight. They and ε are means over polarisations. The film is free-standing and has that mean ε, and the sunlight is AM1.5G. The sphere is far smaller than the wavelength, and a value for a range is a mean over photon energy. The dip is the lowest clear local minimum from 390 to 750 nm, and its place is only rough.", "r²SCAN misplaces the f levels of La, so the transitions from or to them are unreliable.", "The lowest plasmon is taken as the first energy at which ε₁ rises through zero with an ε₂ under 2, or under 5 if that zero is sharp. The strongest peak of energy loss can lie far higher. Over 8 eV ε₁ often grazes zero, so the plasmon can be many eV wide, and another zero could have counted. Its energy hasn't been tested against measurement."], "structure": {"cell": {"a": 4.25, "c": 10.65}, "sites": [["La", "2g", 0, 0.5, 0.2422], ["Pt", "1a", 0, 0, 0], ["Pt", "1b", 0.5, 0.5, 0], ["Pt", "2g", 0, 0.5, 0.6322], ["Zn", "1c", 0.5, 0.5, 0.5], ["Zn", "2g", 0, 0.5, 0.8698], ["Al", "1d", 0, 0, 0.5]], "relaxed_in": "r²SCAN", "starting_structure": "a calculated one from the Alexandria database"}, "values": {"unscreened_plasma_energy_of_free_electrons_eV": 4.23, "least_unscreened_plasma_energy_over_polarisations_eV": 3.51, "polarisation_of_plasmon_and_onset": "across c", "lowest_plasmon_eV": 12.1, "interband_onset_eV": null, "reflectance_percent": {"450 nm": 49, "550 nm": 48, "633 nm": 59, "650 nm": 60}, "permittivity_at_633_nm": {"ε1": -6.4, "ε2": 13}, "dip_in_reflectance": {"wavelength_nm": 510, "reflectance_percent": 45}, "interband_ε2": {"0.5 eV": 91, "0.75 eV": 68, "1 eV": 49, "1.25 eV": 25, "1.5 eV": 18, "2 eV": 12, "3 eV": 10, "5 eV": 6.0}, "plasmonic_quality_−ε1/ε2_at_633_nm": 0.49, "colour_CIELAB": {"L*": 76, "a*": 8, "b*": 2, "C*": 9}, "sunlight_absorbed_by_an_opaque_piece_percent": 37, "daylight_through_a_10_nm_film_percent": 36, "width_of_hyperbolic_range_eV": 0.0, "absorption_of_a_small_sphere_in_water_um2_per_um3": {"400 to 700 nm": 21, "700 to 1350 nm": 5.0}, "mean_interband_ε2_from_800_to_2500_nm": 47}, "ground_state": {"method": "r²SCAN", "program": "dft", "energy_above_hull_meV_per_atom": 30, "magnetic_order": "none"}, "notes_on_the_results": {"notes": ["The free electrons' plasma energy is 4.23 eV (4.5 across c and 3.5 along c). The plasmon is given for light polarised across c, where the crystal conducts best. That polarisation's ε₁ first rises through zero at 2.34 eV, but with an ε₂ of 12 that is too damped to count as a plasmon. The lowest zero that is sharp, or has little loss, is the plasmon at 12.10 eV.", "Up to 8 eV, the mean ε₂ of the transitions between bands has a local peak of 14 at 2.6 eV. For light polarised across c, the ε₂ of the transitions between bands is already over 1 at 0.3 eV, the lowest energy that is looked at, so no onset is given. A clear window, in which it stays under 1 just above the plasmon, is looked for only where the plasmon lies under 5 eV.", "The absorption of a small sphere of it in water has no strong, clear peak between 0.5 and 5 eV, but rises to 83 μm² per μm³ by 5 eV. The sphere's plasmon needs ε₁ near −3.5 and a small ε₂.", "From 2.57 eV to 3.79 eV, ε₁ is negative for one polarisation and positive for another, and that is the widest of several such stretches. But to count as hyperbolic it has to be larger in size than ε₂ in both, and no such range is 0.05 eV wide. Within that stretch it comes nearest at 3.13 eV, where ε is −3.1 + 10i across c and 2.6 + 8.5i along c."]}, "run_times": {"this_property": ["r²SCAN single point with independent-particle optics (10 atoms, 294 k-points, 147-point k-mesh for the optics, 171 bands, k·p interpolation between the k-points): 1.9 min on 4 vCPUs (AMD EPYC)."]}}